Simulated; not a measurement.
{"reaction": "Ti(OtBu)4 + SiH4 → TiH(OtBu)3 + SiH3(OtBu)", "what": "Exchange of OtBu in tetrakis(tert-butoxo)titanium with SiH4, giving the hydride and SiH3–OtBu, in the gas", "ligands": {"OtBu": "tert-butoxo"}, "about": "Each species is calculated as one uncharged molecule in vacuum, in its lowest form found, whatever its form in a real solid, liquid or vapour. Molecules are chosen to fill series, and some have never been made.", "series": ["Exchange of X in TiX4 with SiH4, giving the hydride and SiH3–X, in the gas", "Exchange of OtBu in Ti(OtBu)4 with a co-reactant, in the gas"], "method": {"program": "The DFT code, in Gaussian basis sets, with all electrons and scalar relativity (X2C).", "structures": "Shapes, conformers and spins were searched with the learned potential OrbMol-v2. The lowest few of each spin were then relaxed in PBE0-D3(BJ), which also gave the harmonic vibrations. That used x2c-TZVPPall on C and H, and the energies' basis on other atoms.", "energies": "Single points on those structures, each with a search for lower electronic states, in x2c-TZVPPall (quadruple zeta from K on) with added diffuse functions, and with no counterpoise correction. Open shells are unrestricted, and so is a singlet where that lowers it. Each species has the spin that is lowest in ωB97M-V, which is the main method. ωB97M(2) is a double hybrid.", "thermal_terms": "An ideal gas at 1 bar, of rigid rotors with PBE0-D3(BJ)'s unscaled harmonic vibrations. The entropy of modes under about 100 cm⁻¹ is damped by Grimme's formula. Only one conformer counts, so entropies and free energies of floppy molecules are rough. All the methods share these terms, and the spin–orbit shift.", "charges_and_bond_orders": "Intrinsic charges and spin populations come from the DFT code's own form of intrinsic atomic orbitals, and bond orders are Wiberg–Mayer indices in similar orbitals.", "spin_orbit_coupling": "Only degenerate radicals' first-order lowering is counted, from their PBE0 orbitals, or for a free atom from the DFT code's built-in PBE atom."}, "check_against_measurements": "This reaction counts as unchecked, as the check had too few cases like it. On 30 measured exchange enthalpies (nearly all the mean, per ligand, of replacing all of a centre's halides, methyls or hydrides with HF or water), ωB97M-V is off by a mean of 5 kJ/mol (11%), and passes the marks that were set beforehand.", "check_of_the_search": "Of 139 random reactions that were searched again, with 2.5 times the effort and other random starts, 0 of 263 species and 2 of 32 saddles came out over 4 kJ/mol lower. The largest fall in a barrier was 41 kJ/mol (13%). The reaction enthalpies moved by a mean of 0.1 kJ/mol (0.04%). That leaves out 1 whose repeat hadn't ended.", "products_less_reactants": {"enthalpy_at_298_K_kJ_per_mol": {"ωB97M-V": 68.3, "PBE0-D3(BJ)": 77.8, "r²SCAN-D4": 82.1, "ωB97M(2)": 77.2}, "agreement": "The 4 values agree on its sign. They span 14 kJ/mol, or 20% of ωB97M-V's.", "its_parts_kJ_per_mol": {"ωB97M-V electronic energy": 68.5, "spin–orbit shift": 0.0, "PBE0-D3(BJ) zero-point energy": 3.5, "heating to 298 K": -3.7}, "PBE0-D3(BJ)_entropy_at_298_K_J_per_mol_K": 37, "ωB97M-V_Gibbs_energy_at_1_bar_kJ_per_mol": {"298 K": 57, "500 K": 48, "700 K": 38}, "D3(BJ)_dispersion's_part_of_PBE0's_value_kJ_per_mol": 12.3}, "barrier": {"path": "One step, in the reactant's spin, in which one molecule of silane passes a hydrogen to the centre and takes the ligand, through a four-membered ring. No other mechanism was searched, and one may be faster.", "no_result": "In 32 tries the learned potential OrbMol-v2 found no saddle point that joins these reactants and products. That doesn't show that there is none."}, "species": [{"species": "Ti(OtBu)4", "name": "tetrakis(tert-butoxo)titanium", "formula": "C16H36O4Ti", "spin": "singlet", "starts_relaxed": {"by the learned potential": 48, "by DFT, until clearly higher": 2}, "in_PBE0-D3(BJ)": {"bonds_to_the_centre": [{"ligand": "OtBu", "count": 3, "distances_Å": {"Ti–O": 1.784}, "bond_order": 0.99, "relaxed_force_constant_N_per_m": 359, "ligand's_intrinsic_charge_e": -0.36}, {"ligand": "OtBu", "count": 1, "distances_Å": {"Ti–O": 1.801}, "bond_order": 0.95, "relaxed_force_constant_N_per_m": 336, "ligand's_intrinsic_charge_e": -0.38}], "angles_degrees": {"O–Ti–O": [108, 109, 110, 111]}, "centre's_charge_e": {"intrinsic": 1.48, "Bader": 2.32}, "dipole_moment_D": 1.62, "highest_filled_level_eV": -7.27, "orbital_gap_eV": 6.83, "zero_point_energy_kJ_per_mol": 1320.4, "entropy_at_298_K_J_per_mol_K": 778, "strongest_harmonic_infrared_bands_[cm⁻¹,km/mol]": [[1038, 605], [1048, 558], [1052, 402], [1215, 763], [3135, 497]], "atoms_Å": "Ti 0.000 0.000 0.000; C 2.161 -3.072 0.700; C 2.250 -1.683 1.317; C 3.409 -0.900 0.715; C 2.390 -1.777 2.829; O 1.049 -0.998 1.042; H 3.067 -3.646 0.899; H 1.310 -3.615 1.116; H 2.029 -2.996 -0.381; H 4.359 -1.404 0.902; H 3.273 -0.797 -0.363; H 3.454 0.100 1.150; H 1.535 -2.307 3.254; H 3.301 -2.311 3.103; H 2.428 -0.779 3.268; C -1.904 -3.122 -0.678; C -2.394 -1.944 0.153; C -3.822 -1.579 -0.224; C -2.292 -2.261 1.638; O -1.581 -0.828 -0.130; H -2.516 -4.008 -0.498; H -1.952 -2.881 -1.741; H -0.870 -3.360 -0.422; H -4.152 -0.713 0.353; H -3.879 -1.326 -1.284; H -4.502 -2.409 -0.026; H -2.638 -1.413 2.230; H -1.255 -2.468 1.907; H -2.900 -3.132 1.892; C -1.002 3.628 1.712; C -0.336 2.285 1.979; C -1.200 1.434 2.900; C 1.049 2.481 2.579; O -0.191 1.631 0.738; H -0.392 4.217 1.025; H -1.129 4.191 2.638; H -1.982 3.476 1.258; H -0.723 0.468 3.081; H -2.176 1.259 2.442; H -1.352 1.927 3.862; H 1.527 1.513 2.740; H 0.991 3.003 3.537; H 1.673 3.066 1.901; C 1.172 -1.611 -3.117; C 0.744 -0.156 -2.986; C -0.656 0.044 -3.550; C 1.740 0.760 -3.682; O 0.735 0.193 -1.620; H 1.207 -1.915 -4.165; H 0.469 -2.261 -2.593; H 2.164 -1.752 -2.685; H -1.372 -0.580 -3.012; H -0.961 1.086 -3.439; H -0.690 -0.218 -4.609; H 2.734 0.630 -3.252; H 1.791 0.540 -4.750; H 1.444 1.802 -3.554"}}, {"species": "SiH4", "name": "silane", "formula": "H4Si", "smiles": "[SiH4]", "spin": "singlet"}, {"species": "TiH(OtBu)3", "name": "tris(tert-butoxo)hydridotitanium", "formula": "C12H28O3Ti", "spin": "singlet", "starts_relaxed": {"by the learned potential": 48, "by DFT, until clearly higher": 2}, "in_PBE0-D3(BJ)": {"bonds_to_the_centre": [{"ligand": "H", "count": 1, "distances_Å": {"Ti–H": 1.707}, "bond_order": 0.84, "relaxed_force_constant_N_per_m": 169, "ligand's_intrinsic_charge_e": -0.32}, {"ligand": "OtBu", "count": 3, "distances_Å": {"Ti–O": 1.773}, "bond_order": 1.03, "relaxed_force_constant_N_per_m": 385, "ligand's_intrinsic_charge_e": -0.34}], "angles_degrees": {"H–Ti–O": [107], "O–Ti–O": [112]}, "centre's_charge_e": {"intrinsic": 1.33, "Bader": 2.18}, "dipole_moment_D": 3.2, "highest_filled_level_eV": -7.6, "orbital_gap_eV": 7.04, "zero_point_energy_kJ_per_mol": 1008.2, "entropy_at_298_K_J_per_mol_K": 643, "strongest_harmonic_infrared_bands_[cm⁻¹,km/mol]": [[667, 195], [1059, 1075], [1214, 473], [1728, 341], [3138, 261]], "atoms_Å": "Ti 0.000 0.000 0.000; H -1.642 -0.070 -0.461; C 1.845 -0.641 -3.627; C 1.958 -1.025 -2.160; C 3.307 -0.605 -1.594; C 1.735 -2.518 -1.970; O 0.951 -0.325 -1.461; H 0.861 -0.911 -4.012; H 1.978 0.435 -3.747; H 2.605 -1.154 -4.221; H 3.442 0.472 -1.700; H 4.122 -1.109 -2.116; H 3.367 -0.860 -0.534; H 1.771 -2.773 -0.909; H 2.499 -3.095 -2.494; H 0.756 -2.805 -2.358; C 2.192 -1.636 2.524; C 0.670 -1.656 2.519; C 0.148 -3.065 2.751; C 0.115 -0.692 3.558; O 0.230 -1.245 1.242; H 2.581 -2.300 1.750; H 2.582 -1.963 3.489; H 2.557 -0.625 2.329; H 0.530 -3.740 1.983; H -0.942 -3.074 2.705; H 0.460 -3.437 3.729; H -0.976 -0.697 3.531; H 0.459 0.323 3.352; H 0.439 -0.974 4.561; C 1.114 3.383 -0.752; C 0.997 2.847 0.667; C 0.223 3.812 1.551; C 2.373 2.562 1.252; O 0.277 1.633 0.632; H 0.122 3.560 -1.171; H 1.671 4.321 -0.768; H 1.630 2.660 -1.387; H -0.775 3.977 1.144; H 0.737 4.773 1.617; H 0.121 3.402 2.558; H 2.278 2.144 2.255; H 2.965 3.477 1.314; H 2.910 1.847 0.625"}}, {"species": "SiH3(OtBu)", "name": "(tert-butoxy)silane", "formula": "C4H12OSi", "spin": "singlet", "starts_relaxed": {"by the learned potential": 24, "by DFT, until clearly higher": 2}, "in_PBE0-D3(BJ)": {"bonds_to_the_centre": [{"ligand": "H", "count": 3, "distances_Å": {"Si–H": 1.488}, "bond_order": 0.91, "relaxed_force_constant_N_per_m": 277, "ligand's_intrinsic_charge_e": -0.16}, {"ligand": "OtBu", "count": 1, "distances_Å": {"Si–O": 1.638}, "bond_order": 0.81, "relaxed_force_constant_N_per_m": 469, "ligand's_intrinsic_charge_e": -0.43}], "angles_degrees": {"H–Si–H": [108, 109, 110], "H–Si–O": [106, 112]}, "centre's_charge_e": {"intrinsic": 0.89, "Bader": 2.87}, "dipole_moment_D": 1.45, "highest_filled_level_eV": -7.96, "orbital_gap_eV": 7.73, "zero_point_energy_kJ_per_mol": 397.0, "entropy_at_298_K_J_per_mol_K": 377, "strongest_harmonic_infrared_bands_[cm⁻¹,km/mol]": [[978, 245], [1071, 185], [1227, 117], [2191, 127], [2244, 114]], "atoms_Å": "Si 0.000 0.000 0.000; H -1.201 -0.653 -0.587; H 0.344 -0.734 1.250; H 1.126 -0.093 -0.956; C -2.370 1.512 1.396; C -1.035 2.229 1.266; C -0.278 2.203 2.585; C -1.241 3.657 0.795; O -0.230 1.600 0.263; H -2.235 0.482 1.737; H -3.005 2.020 2.124; H -2.891 1.494 0.438; H -0.106 1.177 2.915; H -0.842 2.720 3.363; H 0.689 2.696 2.472; H -0.277 4.151 0.664; H -1.827 4.223 1.522; H -1.765 3.668 -0.161"}}], "run_times": ["search over shapes, conformers and spins, with the learned potential OrbMol-v2, 4 runs (5 to 57 atoms): 10 to 612 s each on 4 vCPUs (AMD EPYC).", "PBE0-D3(BJ) relaxations and vibrations, in the DFT code (57 atoms): 736 s on 32 vCPUs (AMD EPYC).", "single points in four functionals, with PBE0's charges and bond orders, in the DFT code (57 atoms): 264 s on 32 vCPUs (AMD EPYC).", "PBE0-D3(BJ) relaxations and vibrations, in the DFT code (5 atoms): 10 s on 4 vCPUs (AMD EPYC).", "single points in four functionals, with PBE0's charges and bond orders, in the DFT code (5 atoms): 12 s on 4 vCPUs (AMD EPYC).", "PBE0-D3(BJ) relaxations and vibrations, in the DFT code (44 atoms): 501 s on 16 vCPUs (AMD EPYC).", "single points in four functionals, with PBE0's charges and bond orders, in the DFT code (44 atoms): 249 s on 16 vCPUs (AMD EPYC).", "PBE0-D3(BJ) relaxations and vibrations, in the DFT code (18 atoms): 64 s on 8 vCPUs (AMD EPYC).", "single points in four functionals, with PBE0's charges and bond orders, in the DFT code (18 atoms): 51 s on 8 vCPUs (AMD EPYC).", "search for the saddle point, with the learned potential OrbMol-v2 (62 atoms): 7,019 s on 4 vCPUs (AMD EPYC)."]}